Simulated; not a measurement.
{"formula": "K2Na2Nd4Nb2O13", "space_group": "C2/c", "property": "Bader charges", "method": {"name": "r²SCAN, with Bader's analysis of the density", "program": "our DFT code", "known_error": "In our tests on ten compounds of lanthanides with 4f in the core, our DFT code's charge on the lanthanide was 0.03 to 0.08 e higher than VASP's, and no other element's differed by more."}, "notes": ["Sites are numbered by element in the order of the structure's list, and are given only where an element's atoms differ by 0.05 e or more.", "A Bader charge is not an oxidation state: in a salt it's usually smaller, and in an alloy it also counts how the atoms share the space.", "Our own script averages the atoms' charges, and gives any maximum of the density on a bond between two like atoms of a non-metal or metalloid to those atoms.", "The remaining notes are on the crystal's structure and ground state.", "Nd is calculated as trivalent, with its 4f electrons held in the core, so their moment and levels are left out. Its PAW file is pslibrary's, regenerated with an added f projector that was set by agreement with VASP.", "The gap in r²SCAN is usually too narrow, but the 4f levels that are left out, above all Pr's and Tb's, can really lie inside a wide gap, and make the real one narrower still."], "values": {"mean_charges_e": {"K": 0.85, "Na": 0.87, "Nd": 2.2, "Nb": 2.7, "O": -1.36}, "charges_of_unlike_sites_e": {"O1": -1.45, "O2": -1.43, "O3": -1.35, "O4": -1.34, "O5": -1.36, "O6": -1.35, "O7": -1.25}, "mean_basin_volumes_Å3": {"K": 19.5, "Na": 8.2, "Nd": 16.9, "Nb": 10.2, "O": 16.2}}, "structure": {"cell": {"a": 24.373, "b": 5.736, "c": 11.352, "beta": 116.68}, "sites": [["K", "8f", 0.2492, 0.0502, 0.1327], ["Na", "8f", 0.1595, 0.465, 0.5245], ["Nd", "8f", 0.0641, 0.0451, 0.951], ["Nd", "8f", 0.0642, 0.4631, 0.6744], ["Nb", "8f", 0.1531, 0.0322, 0.2847], ["O", "4e", 0, 0.7417, 0.25], ["O", "8f", 0.0012, 0.2516, 0.4756], ["O", "8f", 0.105, 0.2291, 0.3435], ["O", "8f", 0.1327, 0.1922, 0.6419], ["O", "8f", 0.1341, 0.2682, 0.1427], ["O", "8f", 0.1368, 0.2243, 0.8779], ["O", "8f", 0.2366, 0.0619, 0.3772]], "relaxed_in": "r²SCAN", "starting_structure": "a measured one from the Crystallography Open Database"}, "ground_state": {"method": "r²SCAN", "program": "our DFT code", "energy_above_hull_meV_per_atom": 0, "magnetic_order_without_4f_moments": "none"}, "run_times": {"this_property": ["Our DFT code, r²SCAN single point with Bader charges (46 atoms, 60 k-points): 32 s on 16 vCPUs (AMD EPYC)."]}}